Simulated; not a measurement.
{"formula": "Ga4As3P", "space_group": "P-43m", "property": "core-level binding energy in X-ray photoemission", "of": {"line": "As 3d5/2"}, "method": {"name": "HSE06 without the valence electrons' spin–orbit coupling, with a core electron taken out of one atom in a supercell of 32 atoms, and the valence electrons relaxed (ΔSCF)", "program": "dft", "known_error": "In our tests without moments, this calculation in HSE06 put 15 measured lines of elements past Ti too low by 0.4 to 2.8 eV, so only differences between one element's crystals should be set against measurements."}, "notes": ["The hole leaves the supercell charged. The DFT code adds 0.21 eV for its periodic images, with the electrons' permittivity of 10.9 that it gives in r²SCAN.", "Counted from the valence band's top, an energy tells as much of that top as of the atom's charge, and a spectrum that is counted from the Fermi level would lie higher.", "The energies are the calculation's own, with no measured line to set their scale. In the supercell, the DFT code's search for a lower state of the electrons was off. Satellites, vibrations and surfaces are left out.", "The remaining notes are on the crystal's structure and ground state.", "The gap in r²SCAN is typically 20 to 30% too narrow, by our tests."], "values": {"binding_energy_from_the_valence_band_top_eV": 40.0, "counted_from": "the valence band's top"}, "structure": {"cell": {"a": 5.611}, "sites": [["Ga", "4e", 0.2457, 0.2457, 0.2457], ["As", "3c", 0, 0.5, 0.5], ["P", "1a", 0, 0, 0]], "relaxed_in": "r²SCAN", "starting_structure": "an ordered model of a disordered alloy, made by putting other elements into a structure from the Materials Project or the Crystallography Open Database and relaxing it with the learned potential PET-OMat"}, "ground_state": {"method": "r²SCAN", "program": "dft", "energy_above_hull_meV_per_atom": 5, "magnetic_order": "none"}, "notes_on_the_results": {"notes": ["The same calculation in plain r²SCAN gives 41.11 eV. Part of that difference is the core's own, and alike in all of the element's crystals."]}, "run_times": {"this_property": ["HSE06 single point (8 atoms, 108 k-points): 17 s on 16 vCPUs (AMD EPYC).", "r²SCAN DFPT permittivity and Born charges with their ground state (8 atoms, 5×5×5 k-mesh, 8×8×8 k-mesh for the density and further k-points of its own for the field's response): 55 s on 4 vCPUs (AMD EPYC).", "pydefect, image-charge correction: 1 s on 4 vCPUs (Intel Xeon).", "HSE06 ΔSCF core-level binding energy from a ground state and a spin-polarised core-hole run (32 atoms, 3×3×3 k-mesh): 18 min on 16 vCPUs (AMD EPYC).", "r²SCAN single point (8 atoms, 108 k-points): 5 s on 4 vCPUs (AMD EPYC).", "r²SCAN ΔSCF core-level binding energy from a ground state and a spin-polarised core-hole run (32 atoms, 3×3×3 k-mesh): 45 s on 16 vCPUs (AMD EPYC).", "Together these used 5.3 vCPU-hours."]}}